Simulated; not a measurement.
{"formula": "ScO2", "space_group": "C2/m", "property": "Seebeck coefficient against doping and temperature", "of": {"carriers": "holes"}, "method": {"name": "Boltzmann equation at a constant relaxation time, on HSE06's bands with spin–orbit coupling, as our own script fitted them to its levels and r²SCAN's", "program": "The DFT code and BoltzTraP2 26.3.1", "known_error": "In our only tests with gaps over 1 eV in r²SCAN, on three oxides and TiCoSb, whose gaps reach 2.2 eV, it fell short of all 14 measured coefficients, typically by a third."}, "notes": ["BoltzTraP2 interpolated the bands from 427 k-points that symmetry leaves distinct, and misses further points near the edges by about 1 meV.", "Each mass is that of one parabolic band with as many holes and the same conductivity or Seebeck coefficient.", "The values without an axis are for grains of all orientations side by side. In so low a symmetry the axes are the conductivity's principal ones, which are found anew at each doping and temperature.", "While one sign of carrier conducts, the coefficient depends on how the relaxation time changes with energy, and not on its length. The second set of values has scattering in proportion to the density of states, which in doped crystals missed measurements by more, nearly always falling short, and sometimes had the wrong sign.", "Doping only moves the Fermi level in the static crystal's bands, which is crude at 10²¹ per cm³. Phonon drag and polarons are left out, and whether the crystal can be so doped or so heated isn't calculated.", "The remaining notes are on the crystal's structure and ground state.", "The gap in r²SCAN is typically 20 to 30% too narrow, by our tests."], "caution": "Some of these results are doubtful; see the notes after them.", "values": {"net_doping_per_cm3": [1e+18, 1e+19, 1e+20, 1e+21], "seebeck_coefficient_microvolt_per_K": {"300 K": [705, 507, 311, 135], "600 K": [798, 600, 402, 212], "900 K": [848, 650, 452, 258]}, "seebeck_coefficient_with_scattering_by_density_of_states_microvolt_per_K": {"300 K": [656, 458, 264, 101], "600 K": [749, 551, 354, 168], "900 K": [801, 602, 405, 212]}, "seebeck_coefficient_by_axis_microvolt_per_K": {"best conducting": {"300 K": [701, 503, 307, 134], "600 K": [801, 603, 406, 218], "900 K": [856, 658, 460, 266]}, "second": {"300 K": [720, 522, 325, 141], "600 K": [796, 598, 400, 206], "900 K": [837, 638, 440, 244]}, "third": {"300 K": [679, 480, 285, 110], "600 K": [774, 576, 379, 194], "900 K": [835, 636, 439, 248]}}, "conductivity_over_relaxation_time_1e18_per_ohm_m_s": {"300 K": [0.011, 0.11, 1.1, 10], "600 K": [0.01, 0.1, 1.0, 10], "900 K": [0.0096, 0.096, 0.96, 9.4]}, "conductivity_over_relaxation_time_by_axis_1e18_per_ohm_m_s": {"best conducting": {"300 K": [0.021, 0.21, 2.0, 19], "600 K": [0.019, 0.19, 1.9, 18], "900 K": [0.018, 0.18, 1.8, 18]}, "second": {"300 K": [0.01, 0.1, 1.0, 10], "600 K": [0.0099, 0.099, 0.99, 9.8], "900 K": [0.009, 0.09, 0.89, 8.7]}, "third": {"300 K": [0.0028, 0.028, 0.27, 2.2], "600 K": [0.0021, 0.021, 0.21, 1.9], "900 K": [0.0018, 0.018, 0.18, 1.7]}}, "fermi_level_below_the_valence_band_top_eV": {"300 K": [-0.15, -0.09, -0.03, 0.05], "600 K": [-0.35, -0.24, -0.11, 0.02], "900 K": [-0.58, -0.4, -0.22, -0.03]}, "conductivity_mass_in_electron_masses": {"300 K": [2.5, 2.5, 2.5, 2.7], "600 K": [2.7, 2.7, 2.8, 2.8], "900 K": [2.9, 2.9, 2.9, 3.0]}, "seebeck_mass_in_electron_masses": {"300 K": [5.1, 5.1, 5.2, 5.2], "600 K": [5.3, 5.3, 5.3, 5.3], "900 K": [5.2, 5.2, 5.2, 5.2]}, "highest_power_factor_over_relaxation_time_1e10_W_per_m_K2_s": {"300 K": 19, "600 K": 45, "900 K": 63}, "doping_at_that_power_factor_per_cm3": {"300 K": 1e+21, "600 K": 1e+21, "900 K": 1e+21}, "seebeck_coefficient_at_that_power_factor_microvolt_per_K": {"300 K": 137, "600 K": 212, "900 K": 258}, "gap_of_these_bands_eV": 5.3}, "structure": {"cell": {"a": 6.569, "b": 3.368, "c": 5.746, "beta": 95.8}, "sites": [["Sc", "4i", 0.1784, 0, 0.2254], ["O", "4i", 0.1426, 0, 0.8536], ["O", "4i", 0.4012, 0, 0.5452]], "relaxed_in": "r²SCAN", "starting_structure": "a calculated one from the Open Quantum Materials Database"}, "ground_state": {"method": "r²SCAN", "program": "dft", "energy_above_hull_meV_per_atom": 77, "magnetic_order": "none"}, "notes_on_the_results": {"notes": ["The bands are r²SCAN's, corrected by a fit to HSE06's own levels at 79 k-points. Near the edges the fit misses a point that is left out of it by about 7 meV, on average.", "The bands have a gap of 5.30 eV, against a gap of 3.93 eV in r²SCAN with spin–orbit coupling.", "Within 0.3 eV of their top, the valence bands have maxima at the zone-boundary point k = (1, 0, −0.5) (one valley) and at a point near k = (0.95, 0, 0.31) (2 valleys, 0.04 eV lower). Here k is in the reciprocal axes of the conventional cell. Valleys with a barrier of under 15 meV between them count as one.", "The highest power factor is sought among the dopings of 10¹⁷ to 10²¹ per cm³ that give the coefficient the carriers' own sign, and leave the Fermi level within 0.5 eV of the gap. At 600 and 900 K it is still rising at one of those limits."]}, "run_times": {"this_property": ["r²SCAN+SOC single point with band energies, 3 runs (6 atoms, 160 k-points): from 9 s to 15 s (both of those: bands at 150 k-points) on 16 vCPUs (AMD EPYC), summing to 34 s.", "r²SCAN+SOC single point with band energies, 2 runs (6 atoms, 160 k-points): 12 s (bands at 29 k-points) and 13 s (bands at 31 k-points) on 4 vCPUs (AMD EPYC).", "Gaussian-process model of a hybrid's correction to the bands, 3 runs: 2 s each on 4 vCPUs (AMD EPYC), summing to 6 s.", "HSE06+SOC single point with band energies, 2 runs (6 atoms, 100 k-points, light settings): 24 s (bands at 28 k-points) and 27 s (bands at 20 k-points) on 16 vCPUs (AMD EPYC).", "BoltzTraP2, band interpolation and Boltzmann transport (6 atoms, 7 bands, 427 irreducible k-points): 9 s on 4 vCPUs (AMD EPYC).", "BoltzTraP2, band interpolation and search for valleys (6 atoms, 7 bands, 427 irreducible k-points): 4 s on 4 vCPUs (AMD EPYC).", "Together these used 26 vCPU-minutes."]}}